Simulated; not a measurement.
{"series": "Exchange of hydroxide, oxide or water for C₂H₄O₃, to give Mo(VI) with 1 × glycolate, at a net charge of q", "what_changes": "the net charge q, by protons", "about": "These values are gathered from the members' own records, and the series may have further members that aren't given here. A pair of members is compared in the methods that have both. The methods disagree on it if two put it in opposite orders, each by more than any stated margin, and it's otherwise too close to tell if one is within that margin. Signs are counted likewise. A percentage is null where the mean size is within the margin. Agreement between methods doesn't show that they're right.", "quantities": [{"quantity": "log₁₀ K of exchange, with 12 outer waters", "methods_and_checks": ["Single points in def2-TZVPD and SMD water, with any CCSD(T) in a local approximation (DLPNO) and near its basis limit, on B3LYP-D4's structures and vibrations of the lowest forms that a learned potential proposed, at 25 °C. Any CCSD(T) has ωB97M-V's outer waters. All methods share their arrangements, which scatter by about 6 kJ/mol a solute, so small differences between members may be chance. We found too few measured constants of this sort to check it. As a rough guide, this is the check of our binding constants. Against 553 binding constants that were measured, or follow from measured constants, ωB97M-V's values with 12 outer waters were 2.5 powers of ten off on average (50% of their mean size), with a mean error of +1.8.", "The local approximation can err more for a metal's oxo ions than for other species. On seven such reactions it was within 0.04 eV of canonical CCSD(T) for four, and off by 1.0, 2.2 and 2.3 powers of ten for the rest, the last being for HMnO₄'s pKa with no outer waters, which it puts at −2.0 against the canonical −4.3 (about 50% off)."], "members": [{"member": "q = 0", "note": "[MoO₂(OH)₂(H₂O)] + C₂H₄O₃ ⇌ [MoO₂(C₂H₃O₃)(OH)(H₂O)] + H₂O.", "ωB97M-V": 6.8, "PBE0-D3(BJ)": 5.9, "r²SCAN-D4": 6.5}, {"member": "q = −1", "note": "[MoO₃(OH)]⁻ + C₂H₄O₃ ⇌ [MoO₂(C₂H₂O₃)(OH)(H₂O)]⁻.", "ωB97M-V": 5.7, "PBE0-D3(BJ)": 2.6, "r²SCAN-D4": 5.1, "CCSD(T)": 5.3}, {"member": "q = −2", "note": "[MoO₄]²⁻ + C₂H₄O₃ ⇌ [MoO₃(C₂H₂O₃)]²⁻ + H₂O.", "ωB97M-V": 3.0, "PBE0-D3(BJ)": 1.7, "r²SCAN-D4": 2.0, "CCSD(T)": 4.2}]}, {"quantity": "log₁₀ K of exchange, with no outer waters", "methods_and_checks": ["Single points in def2-TZVPD and SMD water, with any CCSD(T) in a local approximation (DLPNO) and near its basis limit, on B3LYP-D4's structures and vibrations of the lowest forms that a learned potential proposed, at 25 °C. Each species' form was chosen by ωB97M-V, allowing for outer waters, and so needn't be its lowest without them, or in another method. We found too few measured constants of this sort to check it. As a rough guide, this is the check of our binding constants. Against 553 binding constants that were measured, or follow from measured constants, ωB97M-V's values with no outer waters were 9.3 powers of ten off on average (185% of their mean size), with a mean error of +9.3.", "The local approximation can err more for a metal's oxo ions than for other species. On seven such reactions it was within 0.04 eV of canonical CCSD(T) for four, and off by 1.0, 2.2 and 2.3 powers of ten for the rest, the last being for HMnO₄'s pKa with no outer waters, which it puts at −2.0 against the canonical −4.3 (about 50% off)."], "members": [{"member": "q = 0", "note": "[MoO₂(OH)₂(H₂O)] + C₂H₄O₃ ⇌ [MoO₂(C₂H₃O₃)(OH)(H₂O)] + H₂O.", "ωB97M-V": 1.6, "PBE0-D3(BJ)": 0.9, "r²SCAN-D4": 1.6, "LC-ωPBE-D3(BJ)": 2.0}, {"member": "q = −1", "note": "[MoO₃(OH)]⁻ + C₂H₄O₃ ⇌ [MoO₂(C₂H₂O₃)(OH)(H₂O)]⁻.", "ωB97M-V": 1.7, "PBE0-D3(BJ)": 0.7, "r²SCAN-D4": 3.0, "LC-ωPBE-D3(BJ)": 1.5, "CCSD(T)": 1.4}, {"member": "q = −2", "note": "[MoO₄]²⁻ + C₂H₄O₃ ⇌ [MoO₃(C₂H₂O₃)]²⁻ + H₂O.", "ωB97M-V": 6.0, "PBE0-D3(BJ)": 5.4, "r²SCAN-D4": 6.3, "LC-ωPBE-D3(BJ)": 6.2, "CCSD(T)": 7.2}]}, {"quantity": "the product's shortest bond from the centre to that ligand, in Å", "methods_and_checks": ["B3LYP-D4 in C-PCM water, with no outer waters. Each species' form was chosen by ωB97M-V, allowing for outer waters, and so needn't be its lowest without them, or in another method."], "members": [{"member": "q = 0", "note": "In [MoO₂(C₂H₃O₃)(OH)(H₂O)].", "B3LYP-D4": 2.03}, {"member": "q = −1", "note": "In [MoO₂(C₂H₂O₃)(OH)(H₂O)]⁻.", "B3LYP-D4": 1.936}, {"member": "q = −2", "note": "In [MoO₃(C₂H₂O₃)]²⁻.", "B3LYP-D4": 1.969}]}]}